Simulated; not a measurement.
{"film": "amorphous La₂Si₂O₇", "guest": "Zn", "method": "Plane-wave PAW DFT in our DFT code, at Γ, in fixed periodic cells with one added atom of the guest. Many starts were proposed by a learned potential, and r²SCAN found every structure here, with a cutoff of 330 eV, coarse grids and a held total spin. Energies are single points at those structures, with a free spin and the program's search for lower electronic states, in r²SCAN, r²SCAN+rVV10 and PBEsol at 570 eV, and in HSE06 and DD-PBE0 at 510 eV. (The cutoffs are smooth, and the program's warnings quote their upper ends, 10% higher.) Another method may prefer another site, spin or path than r²SCAN's. DD-PBE0 is PBE0 with 1/ε∞ of exact exchange, here 0.31. A full shell with a wide gap was tested for a magnetic state only in r²SCAN. There is no spin–orbit coupling, and no thermal or zero-point term. A cell's highest filled and lowest empty Kohn–Sham levels are given where they lie at the guest, shifted for its images, which can put them outside the gap.", "cells": "The film is modelled by 6 periodic cells, with no surface, which were chosen from 8 for a low energy, a wide gap and few dangling bonds. First the learned potential PET-MAD-S 1.6 quenched them from the melt at a median rate of about 70 K/ps, with springs to keep hot anions from pairing. r²SCAN, in an earlier build of our DFT code, then aged each by keeping whichever of over 100 local disturbances lowered it, and r²SCAN+rVV10 relaxed it to zero stress. This record uses 2 of them.", "check_against_measurements": "We found no measured energy of solution or charge level to check these against. Ten ions' bonds in silica, two silicate glasses and As₂Se₃ were a mean of 3.7% from those in X-ray absorption, and mostly too long, which missed our mark of 3%. The measured ions have compensating charges nearby, which these lack, and six are in a glass of another composition.", "known_errors": "Cells scatter by a median 0.14 eV, and in 10 trials another seed's first search moved the stablest energy by a mean of 0.15 eV (each about 6% of a typical one), and at worst by 0.65 eV. In cells four times as large, 9 energies at charge +1 moved by a mean of 0.02 eV (about 1%), 16 at +2 by 0.10 eV (2%), and 10 at higher charges by 0.25 eV (5%), and at worst by 0.53 eV. About a tenth of charged sites have a potential that is centred away from the guest, and can be further off. VASP's r²SCAN, at the same structures, differed from 21 energies of solution by a mean of 0.04 eV (1.5%). A search twice as hard found a site over 0.1 eV lower for 16 of 81 charges, and ended that much higher for 3. Real films have rarer and deeper sites, and other defects, than a few small cells do, and their density may differ.", "film_alone": {"atoms_in_a_cell": {"La": 20, "O": 70, "Si": 20}, "density_g_per_cm3": 4.71, "r²SCAN_permittivity_at_Γ_as_a_median_of_three_cells": {"static": 13.55, "optical": 3.24}, "gap_at_Γ_eV": {"r²SCAN": 4.78, "r²SCAN+rVV10": 4.72, "PBEsol": 4.19, "HSE06": 6.01, "DD-PBE0": 7.32}}, "definitions": "An energy of solution is that of moving one atom from its own crystal (hcp Zn, relaxed in each semilocal method on a dense mesh), or from the vacuum, to the lowest site found in a cell. Any electrons go to or from the middle of that method's gap. A real contact sets another Fermi level, and each eV higher adds the charge × 1 eV, so a negative energy needn't mean that the metal dissolves. A charge is the whole cell's, and needn't be the guest's oxidation state. Its images are corrected by Kumagai and Oba's scheme. Charges from 0 to +2 were tried. A learned potential relaxed over 100 starts in a cell, in its voids and its bonds, and at each charge r²SCAN relaxed the lowest few and some others. In cell 1 r²SCAN also started from low sites found there for Mg, Ga and Ru. In cell 2 r²SCAN also started from low sites found there for Mo, Au and Cu. The guest replaces no atom, so a slow reaction with the film could end lower. A charge has values only if r²SCAN leaves no loose electron, hole or spin in the film in at least half of the cells, though the film's own bonds may take up or give a pair of electrons. A level under 0 or over the gap lies in a band. Two of the film's atoms count as bonded up to 0.33 Å over their covalent radii's sum, unless both are Si, Ge, B or P and they share two or more N, O or C neighbours. A bond is listed as broken or made only if their distance also changes by over 0.5 Å, and a metal's contacts with metals, Si or Ge aren't listed.", "stablest_charge_at_mid-gap": {"r²SCAN": "+2", "r²SCAN+rVV10": "+2", "PBEsol": "+2", "HSE06": "+2", "DD-PBE0": "+2"}, "its_mean_energy_of_solution_eV": {"from_its_crystal": {"r²SCAN": -1.0, "r²SCAN+rVV10": -1.18, "PBEsol": -0.8}, "from_the_free_atom": {"r²SCAN": -2.47, "r²SCAN+rVV10": -2.86, "PBEsol": -2.38, "HSE06": -2.34, "DD-PBE0": -2.66}}, "mean_charge_levels_over_the_valence_edge_eV": {"r²SCAN": {"+2/0": 3.73}, "r²SCAN+rVV10": {"+2/0": 3.71}, "PBEsol": {"+2/0": 3.3}, "HSE06": {"+2/0": 4.5}, "DD-PBE0": {"+2/0": 5.29}}, "methods_agree_on": {"the_stablest_charge": true, "the_sign_from_its_crystal": true, "the_sign_from_the_free_atom": true}, "by_charge": {"0": {"mean_from_its_crystal_eV": {"r²SCAN+rVV10": 1.53, "PBEsol": 1.61}, "mean_from_the_free_atom_eV": {"r²SCAN+rVV10": -0.16, "PBEsol": 0.03, "HSE06": 0.65, "DD-PBE0": 0.6}, "r²SCAN_lowest_sites": {"cell 1": {"film's_bonds_changed": "none", "neighbours_Å": "O 2.12, O 2.46, La 3.12", "guest's_Bader_charge_e": 0.2, "cell's_moment_μB": 0, "highest_filled_level": {"over_the_film's_valence_edge_eV": 2.27, "share_on_the_guest": 0.55}}, "cell 2": {"from_its_crystal_eV": 1.63, "film's_bonds_changed": {"broken": {"La–O": 5}, "made": {"La–O": 5}}, "neighbours_Å": "O 2.07, O 2.40, La 3.09, La 3.21", "guest's_Bader_charge_e": 0.18, "cell's_moment_μB": 0, "highest_filled_level": {"over_the_film's_valence_edge_eV": 1.66, "share_on_the_guest": 0.55}, "lowest_empty_level": {"over_the_film's_valence_edge_eV": 4.65, "share_on_the_guest": 0.2}}}}, "+2": {"mean_from_its_crystal_eV": {"r²SCAN": -1.0, "r²SCAN+rVV10": -1.18, "PBEsol": -0.8}, "mean_from_the_free_atom_eV": {"r²SCAN": -2.47, "r²SCAN+rVV10": -2.86, "PBEsol": -2.38, "HSE06": -2.34, "DD-PBE0": -2.66}, "r²SCAN_lowest_sites": {"cell 1": {"from_its_crystal_eV": -0.99, "charge_correction_in_that_eV": 0.36, "film's_bonds_changed": {"broken": {"La–O": 26}, "made": {"La–O": 25}}, "neighbours_Å": "O 2.00, O 2.03, O 2.14, O 2.23, O 2.26, O 2.37", "guest's_Bader_charge_e": 1.38, "cell's_moment_μB": 0}, "cell 2": {"from_its_crystal_eV": -1.0, "charge_correction_in_that_eV": 0.29, "film's_bonds_changed": {"broken": {"La–O": 8, "Si–O": 1}, "made": {"La–O": 5, "Si–O": 1}}, "neighbours_Å": "O 1.87, O 1.91, O 1.94, O 2.08", "guest's_Bader_charge_e": 1.32, "cell's_moment_μB": 0, "atoms_within_3.6_Å_of_the_guest_xyz": "O 0.31 -1.76 0.55; O -0.07 0.50 -1.84; O 0.73 1.00 1.50; O -1.92 0.46 0.64; O -0.53 2.86 -0.66; La -2.35 1.54 -1.51; La 1.72 2.25 -1.51; Si 0.80 -2.41 1.97; Si 2.20 1.56 1.83; Si -2.98 -0.67 1.25; La -1.27 1.47 2.77; O 3.02 1.53 0.44; O 0.41 -2.73 -2.11; O -2.82 -2.04 0.37"}}}}, "charges_with_no_value": {"+1": "In r²SCAN an electron lies in the film, away from the guest, in most or all of the cells."}, "doubts": ["Some of these results are doubtful; see the notes after them."], "notes_on_the_results": {"doubts": ["At charge +2 in cell 1, the film ends 0.11 eV lower in r²SCAN once the guest is taken out again, and that gain isn't counted."]}, "run_times": ["the guest's starting places, by geometry alone, 2 runs: 19 to 43 s each on 4 vCPUs (Intel Xeon).", "relaxations with a learned potential, and not DFT, 12 runs (111 atoms): 8 to 34 s each on one shared H100.", "relaxations at each charge, in r²SCAN at the searches' cutoff, in our DFT code, 2 runs (111 atoms): 1,198 to 2,542 s each on 8 vCPUs (AMD EPYC 9755).", "relaxations at each charge, in r²SCAN at the searches' cutoff, in our DFT code, 7 runs (111 atoms): 212 to 961 s each on 4 vCPUs (AMD EPYC 9755, Intel Xeon).", "relaxations of the film with the guest taken out, in r²SCAN at the searches' cutoff, in our DFT code, 4 runs (110 atoms): 308 to 400 s each on 4 vCPUs (AMD EPYC 9755, Intel Xeon).", "single points in r²SCAN, with the search for lower states, in our DFT code, 4 runs (110 atoms): 50 to 565 s each on 8 vCPUs (AMD EPYC, AMD EPYC 9755, Intel Xeon).", "single points in r²SCAN, then r²SCAN+rVV10, then PBEsol, with the search for lower states, in our DFT code, 8 runs (110 to 111 atoms): 94 to 848 s each on 8 vCPUs (AMD EPYC, AMD EPYC 9755, Intel Xeon).", "single points in HSE06, then DD-PBE0, with the search for lower states, in our DFT code, 2 runs (110 atoms): 14 to 22 s each on one H200.", "single points in HSE06, then DD-PBE0, with the search for lower states, in our DFT code, 6 runs (111 atoms): 16 to 46 s each on one H100.", "the free atom in r²SCAN, in our DFT code (1 atoms): 19 s on 8 vCPUs (AMD EPYC).", "the free atom in r²SCAN+rVV10, in our DFT code (1 atoms): 18 s on 8 vCPUs (AMD EPYC).", "the free atom in PBEsol, in our DFT code (1 atoms): 8 s on 8 vCPUs (AMD EPYC).", "the free atom in HSE06, in our DFT code (1 atoms): 29 s on 8 vCPUs (AMD EPYC).", "the free atom in DD-PBE0, in our DFT code (1 atoms): 36 s on 8 vCPUs (AMD EPYC).", "the guest's own crystal, relaxed in r²SCAN, in our DFT code (2 atoms): 11 s on 8 vCPUs (AMD EPYC).", "the guest's own crystal, relaxed in r²SCAN+rVV10, in our DFT code (2 atoms): 12 s on 8 vCPUs (AMD EPYC).", "the guest's own crystal, relaxed in PBEsol, in our DFT code (2 atoms): 8 s on 8 vCPUs (AMD EPYC)."]}